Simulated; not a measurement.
{"step": "AlH(CH3)Cl* → Al(CH3)Cl* + H*", "face": "IrAl(110)", "about": "Part of a network of reactions for the thermal atomic layer deposition of IrAl on itself. The slab was cut from the crystal at rev-vdW-DF2's lattice (a = 3.006 Å), and is 6.5 Å thick, with its lowest 50% of atoms held and Al and Ir outermost. In rev-vdW-DF2 it had the lowest surface energy, by only 1 to 3%, of 8 endings of 5 low-index faces that aren't polar, each in its smallest cell, at chemical potentials midway between those of the film's equilibria with its two neighbouring solids. In rev-vdW-DF2's tests of this slab with Cl, CO and an adatom, a finer k-mesh than the energies' moved an energy of adsorption by up to 0.04 eV (2.2%), a wider cell (where the site was the same) by 0.02 eV (1.0%), and more held layers by 0.08 eV (4.1%), where the percentages are of those energies' mean size.", "method": "Plane-wave PAW DFT in our DFT code. rev-vdW-DF2 made the structures and vibrations, from starts that learned potentials proposed, and r²SCAN+rVV10, optB88-vdW and RPBE are single points on those structures. optB88-vdW is close kin to rev-vdW-DF2, so their agreement shows little, and RPBE has no dispersion, so it binds large fragments too weakly. A star marks what is adsorbed. Each fragment is alone in its cell on a clean face, where a film that grows is crowded and rough. Energies are electronic, with no zero-point energy unless they say so. The slab is Al32Ir32, with its lowest 32 atoms held, in a cell of 1.02 nm² by 25 Å, with a dipole correction. Its k-mesh is 2×2 shifted for structures and 3×3 for energies, which are extrapolated from a Gaussian smearing of 0.2 eV. Each energy had a search for lower electronic states. rev-vdW-DF2's also tested for a magnet, and the other methods have spin only where it found one. Wavenumbers are with the slab held still, so by the reduced mass the stretch of a bond to one of its atoms is too low, by up to about half where that atom is much the lighter. Reactants and products are each at their lowest found, and apart, from runs that aren't among those timed here. Free molecules and solids were relaxed in rev-vdW-DF2 too, in cells and meshes of their own, and each method has one cutoff for them and the slab. Atoms count as bonded within 1.22 times the sum of their covalent radii plus 0.1 Å, and hollows of different stacking aren't told apart.", "search": "The learned potential PET-MAD began 18 scans and 40 guesses with the bonds half made, and refined the lowest, which it also tried at 24 other places. Another learned potential climbed from 32 copies of the lowest tops. DFT tried 3 of the lowest paths, and a lower one may exist. Moves between sites and conformers are taken to be faster than the step. One calculator jumped between all these structures, which is the likely cause of any warning on its trajectory's energy.", "known_errors": ["Against 15 barriers of small molecules on Ru, Rh, Ir and NiAl, derived from measurements (three are those of functionals that match molecular beams, one of them RPBE), the mean absolute error was 0.41 eV (46% of the mean size) in rev-vdW-DF2, 0.50 (55%) in r²SCAN+rVV10, 0.35 (39%) in optB88-vdW and 0.16 (18%) in RPBE. On average rev-vdW-DF2 put the 7 from the gas 0.56 eV (77%) too low, the 5 splittings on the surface 0.29 eV (31%) too low and the 3 recombinations 0.28 eV (22%) too high. In rev-vdW-DF2, 29 differences between them of over 0.2 eV (0.87 on average) were 58% off, and 86% had the right sign. So rev-vdW-DF2 missed our pass mark (0.2 eV and 25%, with differences under 50% off and 85% right in sign). RPBE met it. Trends between faces are barely tested. No measured case had a halogen, a precursor or a large ligand, or was on Mo or a silicide.", "In all 26 whole reactions that were checked against tabulated enthalpies (of metal halides, carbonyls and RuO₄), all four methods put the way from the gaseous precursor to the film too far uphill, by a mean 1.6 to 1.9 eV a molecule (47% to 57% of the mean size). Their spread doesn't show this error, and how it's shared among the steps is unknown.", "A random 162 steps were searched again on PET-MAD alone, about three times as hard and from another seed. In rev-vdW-DF2 its top was over 0.1 eV lower (about 14% of a typical barrier) in 24, and that much higher in 11. Only 10 of the lower ones were converged saddles that lead to the products, and those were at most 0.5 eV lower.", "As a test of the program alone, VASP made r²SCAN+rVV10 single points on the same structures for 1099 steps of smaller fragments without spin. Its barriers differed from our DFT code's by a mean 0.004 eV (0.6% of their mean size), and by at most 0.03."], "outcome": "In DFT a rough band between a minimum of the reactants and one of the products showed no saddle above both, so the top is the highest minimum on it.", "top_above_the_reactants_eV": {"rev-vdW-DF2": 0.21, "r²SCAN+rVV10": 0.23, "optB88-vdW": 0.23, "RPBE": 0.21, "range": "0.02 eV, 9% of their mean size (0.02 eV without RPBE)"}, "top_above_the_free_molecule_eV": {"rev-vdW-DF2": -2.85, "r²SCAN+rVV10": -3.21, "optB88-vdW": -2.74, "RPBE": -2.1, "range": "1.11 eV, 41% of their mean size (0.47 eV without RPBE)", "signs": "agree"}, "reaction_energy_eV": {"rev-vdW-DF2": 0.05, "r²SCAN+rVV10": 0.1, "optB88-vdW": 0.04, "RPBE": 0.05, "range": "0.06 eV, of values near zero (0.06 eV without RPBE)", "signs": "agree"}, "rates": {"about": "By transition-state theory, at kT/h over the highest in free energy of the top and the two sides, with no tunnelling, diffusion or count of equivalent paths. Where two fragments meet, a constant is per site, and is to be multiplied by both coverages. The adsorbate's atoms vibrate harmonically on a rigid slab, with imaginary modes and those under 50 cm⁻¹ raised to that, which understates the entropy of what is loosely bound.", "°C": [200, 300, 400], "forward": {"rev-vdW-DF2_zero_point_change_to_the_top_eV": -0.05, "rev-vdW-DF2_prefactor_over_the_top_at_300_°C_per_s": "1.8e+13", "log10_rate_constant_per_s": {"rev-vdW-DF2": [11.5, 11.9, 12.2], "r²SCAN+rVV10": [11.3, 11.7, 12.0], "optB88-vdW": [11.2, 11.7, 12.0], "RPBE": [11.5, 11.9, 12.2], "range": [0.3, 0.2, 0.2], "range_without_RPBE": [0.3, 0.2, 0.2]}}, "backward": {"rev-vdW-DF2_zero_point_change_to_the_top_eV": -0.03, "rev-vdW-DF2_prefactor_over_the_top_at_300_°C_per_s": "6.7e+12", "log10_rate_constant_per_s": {"rev-vdW-DF2": [11.4, 11.7, 11.9], "r²SCAN+rVV10": [11.7, 11.9, 12.1], "optB88-vdW": [11.1, 11.4, 11.7], "RPBE": [11.4, 11.7, 11.9], "range": [0.6, 0.5, 0.4], "range_without_RPBE": [0.6, 0.5, 0.4]}}, "from_the_gas": {"about": "Of an ideal gas that is trapped at every collision, and then either leaves or takes this step, on 15 sites a nm².", "collisions_per_site_and_s_at_10_Pa": [9100.0, 8300.0, 7600.0], "log10_chance_per_collision": {"rev-vdW-DF2": [0.0, 0.0, 0.0], "r²SCAN+rVV10": [0.0, 0.0, 0.0], "optB88-vdW": [0.0, 0.0, 0.0], "RPBE": [0.0, 0.0, 0.0], "range": [0.0, 0.0, 0.0], "range_without_RPBE": [0.0, 0.0, 0.0]}}}, "in_rev-vdW-DF2": {"apart": {"AlH(CH3)Cl*": "Al to 2 Al and 2 Ir; Cl to 1 Al; H to 1 Ir", "Al(CH3)Cl*": "Al to 2 Al and 2 Ir; Cl to 1 Al", "H*": "H to 1 Ir"}, "along_the_path": {"before": {"eV_against_the_top_on_the_structures_mesh": -0.24, "parting_Al1–H7_Å": 2.09, "bonded": "Al to 2 Al and 2 Ir; Cl to 1 Al; H to 1 Ir"}, "top": {"eV_against_the_top_on_the_structures_mesh": 0.0, "parting_Al1–H7_Å": 3.19, "bonded": "Al to 2 Al and 2 Ir; Cl to 1 Al; H to 2 Ir"}, "after": {"eV_against_the_top_on_the_structures_mesh": 0.0, "parting_Al1–H7_Å": 3.19, "bonded": "Al to 2 Al and 2 Ir; Cl to 1 Al; H to 2 Ir"}}, "at_the_top": {"bonds_to_the_slab_Å": {"Al1–Ir(s)": [2.53, 2.6], "Al1–Al(s)": [2.85, 2.97], "Cl6–Al(s)": [2.49], "H7–Ir(s)": [1.78, 1.94]}, "own_bonds_Å": {"Al1–C2": 1.96, "C2–H3": 1.1, "C2–H4": 1.1, "C2–H5": 1.1, "Al1–Cl6": 2.28}, "bader_charge_e": 0.36, "bader_charges_e": {"Al1": 2.11, "C2": -0.72, "H3": 0.0, "H4": 0.01, "H5": 0.01, "Cl6": -0.85, "H7": -0.2}, "work_function_eV": {"clean": 5.22, "with_it": 5.2}, "d_band_centre_of_the_bonded_atoms_when_clean_eV": -1.69, "largest_move_of_a_slab_atom_Å": 0.19, "wavenumbers_cm-1": "66 68 75 91 140 147 152 245 328 354 515 621 637 661 1170 1289 1391 1393 2929 3008 3009", "structure_Å": "Al1 0.00 0.00 1.94; C2 -0.99 0.65 3.50; H3 -1.83 1.29 3.21; H4 -0.33 1.24 4.15; H5 -1.38 -0.20 4.08; Cl6 1.70 -1.33 2.66; H7 -1.52 -2.62 0.94; Al(s) -1.82 1.18 -0.08; Al(s) 1.78 -1.36 0.17; Ir(s) 0.82 1.13 -0.17; Ir(s) -0.92 -1.31 -0.11; Ir(s) -2.62 -3.72 -0.20"}}, "notes": ["Another path has a saddle in rev-vdW-DF2, at +0.11 eV from this top.", "No barrier was sought between the gas and its adsorbed state."], "run_times": ["a search for a fragment's poses with the learned potential PET-MAD (71 atoms): 276 s on 16 vCPUs (Intel Xeon).", "a search for a step's saddles with the learned potential PET-MAD (71 atoms): 598 s on 16 vCPUs (AMD EPYC).", "rev-vdW-DF2 search for a saddle and its ends in our DFT code, with the learned potential PET-MAD choosing the steps, 2 runs (71 atoms): 284 to 1,375 s each on 16 vCPUs (AMD EPYC, Intel Xeon).", "rev-vdW-DF2 relaxation of a slab in our DFT code (64 atoms): 18 s on 16 vCPUs (AMD EPYC).", "rev-vdW-DF2 single point on a slab in our DFT code, with a search for lower electronic states, 3 runs (64 to 71 atoms): 13 to 173 s each on 16 vCPUs (AMD EPYC).", "r²SCAN+rVV10 single point on a slab in our DFT code, with a search for lower electronic states, 2 runs (64 to 71 atoms): 79 to 91 s each on 16 vCPUs (AMD EPYC).", "optB88-vdW single point on a slab in our DFT code, with a search for lower electronic states, 2 runs (64 to 71 atoms): 30 to 39 s each on 16 vCPUs (AMD EPYC).", "RPBE single point on a slab in our DFT code, with a search for lower electronic states, 2 runs (64 to 71 atoms): 19 to 30 s each on 16 vCPUs (AMD EPYC).", "searches for saddles and their ends with a learned potential, and not DFT (71 atoms): 6 s on one shared H100.", "rev-vdW-DF2 force constants of an adsorbate by finite differences in our DFT code, 2 runs (71 atoms): 310 to 462 s each on 16 vCPUs (Intel Xeon)."]}